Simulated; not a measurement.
{"formula": "Na2Sc2NpS6", "space_group": "C2/m", "property": "orbital make-up of the electronic states", "method": {"name": "r²SCAN, with Löwdin's projections of the states", "program": "our DFT code", "known_error": "In our tests on 61 crystals, our DFT code and VASP agreed within 0.05 eV on a centre and 1 point on a share nine times in ten, but another choice of orbitals often changes a share by 10 to 60% of itself, and typically moves a centre by 0.1 eV, or by 0.3 for an early metal's d and 0.7 for a metal's p."}, "notes": ["Our DFT code projects the states on free atoms' orbitals, made orthogonal by Löwdin's method, and our own script averages over energy, so counts and shares are approximate.", "A shell's centre is the mean energy of the middle 80% of its filled states, over all its element's atoms, and its marks are the means around their 10% and 90% points. Its count includes its share of the bonds, so a formally empty shell has one too.", "In reality the 5f states of Np are much changed by spin–orbit coupling and by correlation, which are left out, so their figures are only a rough guide.", "The shares of the highest filled and the lowest empty state are means over any states that are degenerate with them. Those within 0.3 eV can differ, since a flatter band nearby can outweigh that state.", "The rest of the states lies in shells that aren't named, such as most elements' outer s, or in no orbital, as between the atoms. Most metals' empty p shells aren't projected on, so their neighbours' counts and shares take in part of that weight.", "The d shells of Sc and Np are wide enough to take in part of the neighbours' states, so their weight in the filled states can be too high.", "The remaining notes are on the crystal's structure and ground state.", "A partly filled 5f shell has several states in r²SCAN, and a calculation can end in one that is up to 0.1 eV per atom above the lowest, with another gap and another ranking of the magnetic orders.", "The ground state's moments on neptunium are the spins alone, without the orbital moments that spin–orbit coupling brings. The real moments on neptunium, and their order, may be quite different, or they may vanish.", "r²SCAN puts the filled 5f levels of neptunium too high and the empty ones too low, so the real gap may be much wider than r²SCAN's.", "With spin–orbit coupling a gap in r²SCAN is usually too narrow, so it needn't be nearer the real one than the gap without.", "r²SCAN can choose the wrong magnetic order, or give one to a crystal that really has none."], "values": {"filled_shells": {"Sc 3d": {"electrons_per_atom": 1.6, "centre_eV": null, "lower_mark_eV": null, "upper_mark_eV": -1.3}, "Np 6d": {"electrons_per_atom": 2.4, "centre_eV": null, "lower_mark_eV": null, "upper_mark_eV": -1.7}, "Np 5f": {"electrons_per_atom": 3.9, "centre_eV": -0.53, "lower_mark_eV": -1.9, "upper_mark_eV": -0.1}, "S 3p": {"electrons_per_atom": 4.8, "centre_eV": -2.05, "lower_mark_eV": -3.3, "upper_mark_eV": -0.9}}, "shares_within_0.3_eV_of_the_valence_band_top_percent": {"Np 5f": 80, "S 3p": 17, "Sc 3d": 2, "the rest": 1}, "shares_within_0.3_eV_of_the_conduction_band_bottom_percent": {"Np 5f": 73, "Sc 3d": 14, "S 3p": 9, "the rest": 3}, "shares_of_the_highest_filled_state_percent": {"Np 5f": 76, "S 3p": 21, "Sc 3d": 1, "the rest": 1}, "shares_of_the_lowest_empty_state_percent": {"Np 5f": 76, "Sc 3d": 16, "S 3p": 5, "the rest": 3}}, "structure": {"cell": {"a": 6.606, "b": 11.509, "c": 7.016, "beta": 108.36}, "sites": [["Na", "4g", 0, 0.1667, 0], ["Sc", "4h", 0, 0.3335, 0.5], ["Np", "2c", 0, 0, 0.5], ["S", "4i", 0.2692, 0, 0.2838], ["S", "8j", 0.2408, 0.1727, 0.7152]], "relaxed_in": "r²SCAN", "starting_structure": "a calculated one from the Alexandria database"}, "ground_state": {"method": "r²SCAN", "program": "our DFT code", "energy_above_hull_meV_per_atom": 19, "magnetic_order": "antiferromagnetic"}, "notes_on_the_results": {"notes": ["Part of Sc 3d lies far down, among the s bands, which pull its lower mark down to −8.6 eV, and can pull its centre too, which comes out at −2.54 eV, so neither is given as a value.", "Part of Np 6d lies far down, among the s bands, which pull its lower mark down to −11.9 eV, and can pull its centre too, which comes out at −4.33 eV, so neither is given as a value.", "Energies are from the valence-band top, and states are counted down to −12 eV, or −17 for Sc 3d, Np 6d and S 3p. A shell may have gaps between its marks, so its centre is a mean and needn't be a level. Weight in a distant band can pull a mark far out, and the centre too."]}, "run_times": {"this_property": ["Our DFT code, r²SCAN single point with density of states (22 atoms, 36 k-points, 441-point k-mesh for the density of states, spin-polarised): 2.1 min on 16 vCPUs (Intel Xeon)."]}}